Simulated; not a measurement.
{"material": "amorphous SiO₂/largely crystalline HfO₂ with an oxide layer of 50% Mo and 50% P", "family": "dipole layers between amorphous silica and largely crystalline hafnia", "design": {"dopant": "Mo", "codopant": "P", "share": 50}, "added_cations_1e14_per_cm2": {"Mo": 3.63, "P": 3.63}, "method": "Learned potentials made this structure. NEP89 quenched the two films, and PET-MAD relaxed them, and then, with every mass set to 25 u, melted the middle of the stack at 5000 K, held it at 3200 K for 4.5 ps, cooled it to 1400 K in 9 ps and then to 100 K, and relaxed it. r²SCAN at 500 eV (PAW, Γ point, dipole correction) then relaxed it for up to 12 steps, towards 0.12 eV/Å. Atoms tagged 0 stayed where the potentials put them, and those tagged 2 moved as one body. The undoped stacks' and crystalline oxides' values were calculated beforehand in the DFT code, with the same PAW files. A threshold shift is the vacuum step of a blank, which is the same stack with a layer of HfO₂, less this stack's. In trials with P alone, no chain of bonds joined the silica to the hafnia in 3 of 16 cells. The shift of such a cell is that of two separate faces with the oxide between them, and not of a bonded gate stack.", "check_against_measurements": "This method missed its check: for six elements, differences between mean shifts were 0.32 V off, where 0.25 was allowed and predicting no change gives 0.44. That supports a large change's direction, and not its size. The other quantities are unchecked. No measured shift was compared for Mo. No measured shift was compared for P.", "limits": "There is no silicon channel, gate metal or fixed charge, and the layer was put at the interface by hand. The potentials have no explicit long-range electrostatics. PET-MAD's energies favour large dipoles more than r²SCAN's do, so it probably exaggerates differences between layers. The slab's free faces can set its gap. The melt's height is fixed by an assumed volume for each oxide, which the added thickness mostly repeats.", "note": "This is one small glass. Its step scatters from glass to glass by 0.6 to 1.2 V, depending on the layer, so only the mean of many is a prediction. A state's shares are as the DFT code divides it among the atoms, and another division would give other shares.", "zero_of_the_shifts": "The blank only adds HfO₂ to HfO₂, which should shift nothing, yet its vacuum step lies 0.26 ± 0.05 V from that of the stack with no layer, for an unknown cause. So the zero of these shifts is unsure by about that much, and those from the blank were mostly more negative than the measured ones.", "threshold_shift_of_all_cells_V": {"mean": -0.335, "standard_error": 0.084, "cells": 124, "mean_from_the_stack_with_no_layer": -0.061}, "r2SCAN": {"vacuum_step_hafnia_less_silica_eV": 0.034, "slab_gap_eV": 2.174, "highest_filled_state_shares": {"O": 0.95, "Si": 0.0, "Hf": 0.05, "P": 0.0, "Mo": 0.0}, "lowest_empty_state_shares": {"O": 0.36, "Si": 0.0, "Hf": 0.04, "P": 0.0, "Mo": 0.6}, "threshold_shift_V": -0.984, "largest_force_left_eV_per_angstrom": 0.073, "dopants": {"Mo": {"effective_coordination_number": 4.05, "oxygen_bond_angstrom": 1.796, "share_of_its_oxygens_on_Si": 0.06, "share_of_its_oxygens_on_Hf": 0.61}, "P": {"effective_coordination_number": 3.9, "oxygen_bond_angstrom": 1.538, "share_of_its_oxygens_on_Si": 0.07, "share_of_its_oxygens_on_Hf": 0.67}}, "Si_O_Si_bridges": 47, "oxygens_on_one_Si": 2, "O_O_bonds": 0}, "structure_from_the_learned_potentials": {"cell_angstrom": [10.5, 10.5, 31.0], "elements": "O O O O Si O O Si O O O Si O O Si O O Si O O O O O O O O O O Si O Si O Si O O Si O Si O O O O Si O Si O O Si O O Si Si Si O O Si O O O O O Si Si O Si Si O Si Si Si O O O O O O O O O O Hf Hf Hf Hf Hf O Hf O O Hf Hf O O O O O O O O Hf O O O Hf Hf O Hf O O Hf Hf O Hf O O Hf O O O O O O Hf O O Hf Hf Hf O O Hf Hf Hf O Hf O O O O O O O O O P O O Mo O O O Mo O O O O Mo O O O O O O O O P O Mo O O O O P P", "tags": "010000101011000010001100101101100111011101101010101010001111111000110110212121212221211122121222221122121221111222212111122112112111222211111221111111111111111111111111111111", "positions_angstrom": [[1.927, 1.31, 7.885], [8.741, 8.943, 13.02], [3.949, 4.829, 6.114], [0.362, 1.265, 5.764], [1.901, 1.433, 6.252], [4.692, 8.739, 5.63], [6.73, 6.266, 12.577], [2.369, 4.428, 6.244], [1.446, 1.431, 12.267], [0.579, 6.617, 7.688], [0.558, 6.594, 11.938], [5.251, 5.668, 12.916], [9.398, 4.539, 7.465], [5.057, 4.369, 8.314], [8.849, 8.543, 6.309], [2.846, 0.21, 5.738], [0.838, 9.229, 12.254], [0.757, 1.27, 9.001], [10.086, 7.746, 5.588], [2.122, 8.178, 6.109], [9.498, 0.619, 11.941], [8.862, 5.063, 11.758], [7.41, 8.107, 5.677], [7.438, 3.297, 8.69], [5.482, 2.778, 10.387], [5.612, 6.641, 6.923], [4.89, 7.894, 9.768], [2.503, 7.938, 10.72], [5.364, 5.053, 6.884], [0.704, 4.001, 12.115], [4.578, 2.868, 11.721], [6.166, 9.104, 7.748], [8.04, 3.655, 7.213], [3.076, 3.273, 11.317], [0.09, 5.154, 9.788], [8.96, 8.211, 9.499], [9.86, 1.13, 8.197], [0.558, 0.227, 11.667], [4.609, 1.322, 12.227], [0.876, 2.581, 9.952], [2.357, 2.89, 5.69], [8.36, 9.514, 10.266], [7.588, 5.901, 11.237], [6.804, 4.389, 6.402], [1.543, 2.823, 11.42], [1.598, 4.3, 7.699], [4.513, 9.147, 12.045], [5.981, 8.136, 6.44], [6.816, 0.021, 12.069], [1.528, 5.65, 5.489], [5.277, 0.002, 11.539], [9.491, 1.085, 6.61], [6.125, 3.872, 9.418], [8.904, 10.156, 6.158], [3.611, 9.394, 7.936], [0.962, 7.053, 6.17], [5.116, 4.051, 12.723], [0.009, 8.104, 9.928], [8.128, 7.034, 10.234], [0.908, 0.076, 10.081], [6.524, 5.106, 10.349], [8.313, 10.006, 11.818], [4.046, 7.849, 11.159], [8.875, 8.168, 7.884], [4.966, 9.235, 8.827], [0.256, 5.11, 8.203], [4.208, 6.469, 11.977], [10.426, 5.207, 11.395], [3.306, 9.262, 6.336], [0.981, 7.96, 11.198], [5.177, 10.456, 9.898], [8.444, 2.309, 6.39], [2.533, 6.556, 25.449], [2.664, 0.221, 21.699], [2.529, 1.307, 25.452], [6.047, 8.153, 21.86], [6.031, 8.996, 25.508], [0.716, 2.979, 19.823], [4.278, 1.346, 23.498], [5.916, 0.16, 21.812], [9.532, 5.185, 23.977], [4.281, 2.599, 25.082], [0.782, 7.848, 25.079], [9.565, 4.194, 20.022], [7.78, 7.849, 25.079], [2.54, 2.825, 21.683], [0.854, 6.848, 21.375], [9.482, 0.235, 21.851], [7.78, 1.349, 23.497], [0.781, 2.598, 25.08], [0.698, 1.662, 21.393], [2.532, 8.996, 25.511], [9.393, 5.31, 15.503], [0.783, 4.07, 23.691], [0.777, 1.347, 23.496], [2.531, 3.748, 25.509], [9.53, 6.553, 25.45], [7.778, 6.598, 23.495], [0.704, 0.242, 20.022], [2.373, 9.536, 20.013], [6.029, 6.555, 25.449], [9.531, 3.744, 25.503], [2.833, 7.911, 21.175], [2.533, 10.435, 23.983], [9.523, 9.391, 20.273], [6.031, 1.306, 25.452], [6.031, 5.185, 23.978], [10.46, 1.7, 17.112], [0.776, 5.461, 19.937], [5.937, 5.591, 18.606], [4.359, 1.739, 21.417], [7.781, 9.322, 23.692], [6.031, 10.435, 23.982], [9.532, 8.993, 25.503], [6.032, 3.747, 25.506], [7.572, 1.67, 21.325], [4.279, 6.596, 23.492], [7.736, 8.107, 19.886], [5.418, 7.281, 19.644], [6.012, 2.752, 21.903], [6.078, 5.584, 21.912], [4.281, 4.069, 23.692], [4.281, 7.847, 25.079], [0.766, 8.278, 19.985], [8.399, 7.969, 15.59], [7.781, 2.599, 25.08], [0.763, 5.71, 16.282], [2.401, 4.118, 20.093], [4.281, 9.32, 23.693], [2.559, 5.448, 21.791], [7.799, 6.616, 21.378], [4.358, 6.517, 21.328], [9.533, 10.434, 23.98], [0.785, 9.321, 23.693], [2.531, 5.184, 23.979], [7.78, 4.071, 23.69], [9.333, 2.77, 21.513], [8.006, 0.517, 16.851], [4.264, 5.044, 19.816], [9.512, 7.896, 21.657], [0.544, 7.43, 17.258], [9.531, 1.302, 25.452], [0.78, 6.596, 23.495], [8.474, 2.418, 19.18], [2.612, 3.616, 16.554], [8.117, 3.35, 16.395], [4.783, 6.311, 16.969], [6.175, 9.177, 20.402], [5.852, 1.702, 19.723], [9.793, 9.415, 18.16], [3.889, 4.273, 15.783], [4.884, 2.082, 18.249], [7.69, 5.256, 19.772], [1.868, 9.478, 17.878], [9.483, 5.406, 21.757], [0.215, 7.114, 14.528], [8.811, 1.879, 17.429], [4.586, 9.712, 19.724], [9.746, 4.732, 17.784], [3.439, 2.217, 19.513], [7.427, 5.651, 17.105], [1.446, 3.817, 15.589], [3.124, 2.28, 16.961], [2.653, 6.411, 15.576], [5.622, 3.663, 17.832], [8.601, 4.801, 16.706], [4.938, 6.069, 14.477], [9.656, 8.479, 14.634], [2.223, 4.581, 17.72], [7.597, 10.422, 20.075], [0.224, 9.474, 15.855], [5.274, 0.816, 17.214], [0.52, 8.982, 17.383], [4.052, 5.847, 15.74]]}, "structure_after_r2SCAN": {"cell_angstrom": [10.5, 10.5, 31.0], "elements": "O O O O Si O O Si O O O Si O O Si O O Si O O O O O O O O O O Si O Si O Si O O Si O Si O O O O Si O Si O O Si O O Si Si Si O O Si O O O O O Si Si O Si Si O Si Si Si O O O O O O O O O O Hf Hf Hf Hf Hf O Hf O O Hf Hf O O O O O O O O Hf O O O Hf Hf O Hf O O Hf Hf O Hf O O Hf O O O O O O Hf O O Hf Hf Hf O O Hf Hf Hf O Hf O O O O O O O O O P O O Mo O O O Mo O O O O Mo O O O O O O O O P O Mo O O O O P P", "tags": "010000101011000010001100101101100111011101101010101010001111111000110110212121212221211122121222221122121221111222212111122112112111222211111221111111111111111111111111111111", "positions_angstrom": [[1.927, 1.31, 7.885], [8.548, 8.74, 12.703], [3.949, 4.829, 6.114], [0.362, 1.265, 5.764], [1.901, 1.433, 6.252], [4.692, 8.739, 5.63], [6.561, 6.276, 12.559], [2.369, 4.428, 6.244], [1.344, 1.411, 12.275], [0.579, 6.617, 7.688], [0.755, 6.537, 11.864], [5.082, 5.623, 12.811], [9.398, 4.539, 7.465], [5.057, 4.369, 8.314], [8.849, 8.543, 6.309], [2.846, 0.21, 5.738], [0.784, 9.195, 12.246], [0.757, 1.27, 9.001], [10.086, 7.746, 5.588], [2.122, 8.178, 6.109], [9.419, 0.549, 11.924], [8.86, 5.316, 11.798], [7.41, 8.107, 5.677], [7.438, 3.297, 8.69], [5.375, 2.736, 10.319], [5.612, 6.641, 6.923], [4.877, 7.873, 9.716], [2.465, 8.057, 10.598], [5.364, 5.053, 6.884], [0.558, 3.96, 12.105], [4.489, 2.823, 11.669], [6.166, 9.104, 7.748], [8.04, 3.655, 7.213], [2.976, 3.258, 11.337], [0.033, 5.138, 9.777], [8.85, 8.224, 9.492], [9.86, 1.13, 8.197], [0.487, 0.19, 11.671], [4.502, 1.284, 12.184], [0.84, 2.578, 9.942], [2.357, 2.89, 5.69], [8.249, 9.592, 10.122], [7.496, 5.966, 11.249], [6.804, 4.389, 6.402], [1.446, 2.803, 11.441], [1.598, 4.3, 7.699], [4.494, 9.084, 12.007], [5.981, 8.136, 6.44], [6.75, 0.06, 12.03], [1.528, 5.65, 5.489], [5.209, -0.025, 11.534], [9.491, 1.085, 6.61], [6.108, 3.835, 9.42], [8.904, 10.156, 6.158], [3.611, 9.394, 7.936], [0.962, 7.053, 6.17], [5.062, 4.006, 12.632], [-0.131, 8.064, 9.999], [7.909, 7.1, 10.175], [0.868, 0.066, 10.08], [6.545, 5.01, 10.397], [8.207, 9.995, 11.695], [3.986, 7.834, 11.074], [8.875, 8.168, 7.884], [4.966, 9.235, 8.827], [0.256, 5.11, 8.203], [4.088, 6.398, 11.792], [10.416, 5.245, 11.388], [3.306, 9.262, 6.336], [0.971, 7.965, 11.164], [5.138, 10.449, 9.891], [8.444, 2.309, 6.39], [2.002, 6.064, 25.038], [2.153, -0.267, 21.318], [1.998, 0.815, 25.041], [5.568, 7.694, 21.49], [5.5, 8.504, 25.097], [0.178, 2.505, 19.416], [3.747, 0.854, 23.087], [5.377, -0.333, 21.397], [9.001, 4.693, 23.567], [3.75, 2.108, 24.671], [0.251, 7.356, 24.669], [9.031, 3.72, 19.618], [7.249, 7.357, 24.668], [2.017, 2.336, 21.251], [0.311, 6.356, 20.968], [8.937, -0.236, 21.445], [7.249, 0.857, 23.086], [0.25, 2.106, 24.67], [0.158, 1.193, 20.995], [2.001, 8.505, 25.1], [8.858, 4.954, 15.115], [0.252, 3.578, 23.281], [0.246, 0.856, 23.085], [2.001, 3.256, 25.098], [8.999, 6.061, 25.039], [7.247, 6.107, 23.084], [0.189, -0.239, 19.659], [1.868, 9.048, 19.665], [5.498, 6.064, 25.039], [9.0, 3.252, 25.092], [2.299, 7.411, 20.798], [2.003, 9.943, 23.572], [8.983, 8.912, 19.892], [5.5, 0.815, 25.041], [5.5, 4.693, 23.568], [9.945, 1.317, 16.692], [0.242, 4.989, 19.509], [5.412, 5.101, 18.259], [3.833, 1.238, 20.998], [7.25, 8.83, 23.281], [5.5, 9.944, 23.571], [9.001, 8.501, 25.092], [5.501, 3.255, 25.096], [7.036, 1.169, 20.926], [3.748, 6.105, 23.082], [7.218, 7.613, 19.466], [4.899, 6.799, 19.305], [5.479, 2.263, 21.472], [5.546, 5.107, 21.5], [3.75, 3.578, 23.281], [3.75, 7.355, 24.669], [0.238, 7.803, 19.594], [7.922, 7.671, 15.242], [7.251, 2.108, 24.669], [0.234, 5.321, 15.927], [1.861, 3.634, 19.679], [3.75, 8.828, 23.282], [2.009, 4.949, 21.381], [7.266, 6.145, 20.976], [3.812, 6.013, 20.945], [9.002, 9.943, 23.569], [0.254, 8.829, 23.282], [2.001, 4.693, 23.568], [7.25, 3.58, 23.28], [8.786, 2.292, 21.09], [7.533, 0.077, 16.348], [3.735, 4.545, 19.427], [8.977, 7.418, 21.265], [0.028, 7.039, 16.911], [9.0, 0.811, 25.042], [0.249, 6.104, 23.084], [7.934, 1.965, 18.725], [2.142, 3.28, 16.098], [7.618, 2.939, 15.94], [4.208, 5.957, 16.753], [5.645, 8.675, 20.008], [5.31, 1.21, 19.279], [9.296, 9.029, 17.788], [3.414, 4.004, 15.367], [4.347, 1.624, 17.822], [7.167, 4.776, 19.372], [1.402, 9.055, 17.546], [8.963, 4.928, 21.345], [-0.264, 6.741, 14.227], [8.286, 1.452, 16.975], [4.049, 9.232, 19.334], [9.207, 4.312, 17.371], [2.886, 1.709, 19.052], [6.868, 5.206, 16.696], [0.981, 3.504, 15.127], [2.647, 1.931, 16.442], [2.15, 6.124, 15.261], [5.088, 3.215, 17.412], [8.062, 4.391, 16.292], [4.526, 5.96, 14.306], [9.247, 8.154, 14.366], [1.714, 4.173, 17.306], [7.064, 9.936, 19.667], [-0.178, 9.123, 15.55], [4.736, 0.385, 16.749], [0.047, 8.583, 17.071], [3.548, 5.582, 15.463]]}, "run_times": ["melt and quench of 2 cells with the learned potential PET-MAD, 64 runs (174 atoms): 2,265 to 5,448 s each on 4 vCPUs (AMD EPYC, Intel Xeon).", "r²SCAN relaxation, 127 runs (174 atoms): 117 to 1,138 s each on 16 vCPUs (AMD EPYC, Intel Xeon).", "HSE06 single point, 4 runs (174 atoms): 547 to 857 s each on 16 vCPUs (AMD EPYC)."]}